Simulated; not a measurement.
{"formula": "Mg2ZrPd9", "space_group": "P4/mmm", "property": "Bader charges", "method": {"name": "r²SCAN, with Bader's analysis of the density", "program": "our DFT code", "known_error": "In our tests on over 100 crystals, our DFT code's and VASP's mean charges of an element differed by 0.01 e in the median, and by about 0.3 e at most, in perchlorates, where our DFT code's match a calculation with all the electrons."}, "notes": ["A Bader charge is not an oxidation state: in a salt it's usually smaller, and in an alloy it also counts how the atoms share the space.", "Our own script averages the atoms' charges, and gives any maximum of the density on a bond between two like atoms of a non-metal or metalloid to those atoms.", "Electrons between the atoms, as in an electride, count as an atom's unless the density has a maximum there."], "structure": {"cell": {"a": 3.964, "c": 11.834}, "sites": [["Mg", "2g", 0, 0, 0.3376], ["Zr", "1a", 0, 0, 0], ["Pd", "1c", 0.5, 0.5, 0], ["Pd", "2e", 0, 0.5, 0.5], ["Pd", "2h", 0.5, 0.5, 0.3329], ["Pd", "4i", 0, 0.5, 0.1678]], "relaxed_in": "r²SCAN", "starting_structure": "a calculated one from the Alexandria database"}, "values": {"mean_charges_e": {"Mg": 1.61, "Zr": 1.82, "Pd": -0.56}, "mean_basin_volumes_Å3": {"Mg": 5.5, "Zr": 12.2, "Pd": 18.1}}, "ground_state": {"method": "r²SCAN", "program": "our DFT code", "energy_above_hull_meV_per_atom": 13, "magnetic_order": "none"}, "run_times": {"this_property": ["Our DFT code, r²SCAN single point with Bader charges (12 atoms, 486 k-points): 41 s on 4 vCPUs (AMD EPYC)."]}}